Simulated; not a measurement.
{"formula": "Ba3ZnOs2O9", "space_group": "P6_3/mmc", "property": "Mössbauer parameters", "of": {"nucleus": "189Os"}, "method": {"name": "r²SCAN", "program": "dft", "known_error": "These runs use the DFT code's usual PAW data, as the ground state did."}, "notes": ["The parameters are for atoms at rest. Velocities are for the γ ray of 36.2 keV. The coupling is eQVzz, for the ground level's tabulated quadrupole moment Q of +860 mb (Stone, IAEA, INDC(NDS)-0833, 2021).", "The hyperfine field rests on the calculated magnetic order, leaves out its orbital and dipolar parts, which can be as large, and isn't given as a value. It has hardly been tested at this nucleus, and may be several times off.", "The isomer shift is against a source of ¹⁸⁹Ir, from the density at the nucleus by a straight line that is fitted to the measured shifts of 5 sites. So few sites, none of them in an alloy, make the known error itself unsure, and three of them are complex ions, which we calculated in salts of our own choice. We haven't compared this nucleus's calculated couplings with measured ones.", "Spin–orbit coupling is left out, which can move the gradients at and beside Os. In our tests it moved some heavy elements' by next to nothing, and Bi's in Bi₂Se₃ by over half.", "The gradients are those of the magnetic state, whose order, uneven filling of the orbitals or slight distortion can give a site a gradient or an asymmetry that the structure's symmetry forbids.", "The gradient at Os depends on how its open d shell is filled, which spin–orbit coupling, left out here, can change. In our tests on four salts of Fe with nearly degenerate d orbitals, the splittings were mostly 1.6 to 3 times too large.", "The remaining notes are on the crystal's structure and ground state.", "With spin–orbit coupling a gap in r²SCAN is usually too narrow, so it needn't be nearer the real one than the gap without.", "The magnetic orders were compared without spin–orbit coupling, which is strong on Os, and can change which is lowest.", "r²SCAN can choose the wrong magnetic order, or give one to a crystal that really has none."], "caution": "The crystal's structure or ground state is in some doubt; see the notes after the results.", "structure": {"cell": {"a": 5.797, "c": 14.104}, "sites": [["Ba", "2b", 0, 0, 0.25], ["Ba", "4f", "1/3", "2/3", 0.0875], ["Zn", "2a", 0, 0, 0], ["Os", "4f", "1/3", "2/3", 0.6598], ["O", "6h", 0.5089, 0.0178, 0.25], ["O", "12k", 0.1732, 0.3464, 0.5849]], "relaxed_in": "r²SCAN", "starting_structure": "a calculated one from the Open Quantum Materials Database"}, "values": {"sites": {"Os": {"isomer_shift_mm_per_s": -0.15, "quadrupole_coupling_mm_per_s": 1.77, "Vzz_1e21_V_per_m2": 2.48, "asymmetry": 0.03, "Vzz_axis": "along c", "contact_hyperfine_field_T": null}}}, "ground_state": {"method": "r²SCAN", "program": "dft", "energy_above_hull_meV_per_atom": 0, "magnetic_order": "antiferromagnetic"}, "notes_on_the_results": {"notes": ["At Os the calculation gives a contact hyperfine field of size 76.1 T.", "By Löwdin's projections in the DFT code, Os's d orbitals hold 5.82 electrons, and dxy + dx²−y² − (dxz + dyz)/2 − dz² is +0.02, with z along the axis of Vzz. These counts move charge from anions to cations, so they compare only between sites with like neighbours, and to about 0.03 electron. A positive imbalance makes Vzz more positive, but uneven p orbitals, which aren't counted, often outweigh it.", "The remaining notes are on the crystal's structure and ground state.", "The ground state's band edges weren't searched for again with spin–orbit coupling, so its gap with that may be too wide.", "Without a U, the gap in r²SCAN of a compound with moments on an open d shell can be several times too narrow."]}, "run_times": {"this_property": ["r²SCAN single point with electric field gradients (60 atoms, 72 k-points, spin-polarised): 2.9 min on 16 vCPUs (Intel Xeon).", "r²SCAN single point (60 atoms, 72 k-points, spin-polarised): 93 s on 16 vCPUs (AMD EPYC).", "Together these used 71 vCPU-minutes."]}}